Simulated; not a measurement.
{"formula": "C14H14N2O4Zn", "space_group": "P-1", "property": "refractive index and optical absorption", "method": {"name": "r²SCAN+rVV10 by independent particles, moved to HSE06's gap, without excitons, local fields, phonons or spin–orbit coupling", "program": "dft", "known_error": "In our tests on 54 crystals with direct gaps over 1.2 eV, it missed the refractive index measured below the gap by 3% on average, while Abbe numbers were about a quarter too high, and absorption near the edge was often only half the measured."}, "notes": ["Local fields would lower the index and the absorption most for light polarised perpendicular to its chains.", "The onsets share the error of HSE06's gap. In our tests on 150 semiconductors to which it gave 1 to 4 eV, HSE06 missed the measured gap by 0.3 eV on average, and was up to about 1 eV too narrow in ionic ones.", "Coordinates of k are in the reciprocal axes of the conventional cell.", "The remaining notes are on the crystal's structure and ground state.", "The gap in r²SCAN+rVV10 is typically 20 to 30% too narrow, by our tests."], "structure": {"cell": {"a": 7.723, "b": 8.936, "c": 10.418, "alpha": 108.5, "beta": 98.66, "gamma": 99.49}, "sites": [["N", "2i", 0.1524, 0.1764, 0.3315], ["N", "2i", 0.1751, 0.7959, 0.9642], ["H", "2i", 0.0149, 0.3677, 0.0004], ["H", "2i", 0.0386, 0.5904, 0.2193], ["H", "2i", 0.0422, 0.9694, 0.6201], ["H", "2i", 0.0476, 0.7633, 0.3976], ["H", "2i", 0.3195, 0.3379, 0.8556], ["H", "2i", 0.3412, 0.3408, 0.2966], ["H", "2i", 0.3515, 0.5651, 0.5116], ["H", "2i", 0.367, 0.7372, 0.6921], ["H", "2i", 0.37, 0.9382, 0.9099], ["H", "2i", 0.3554, 0.1364, 0.6077], ["H", "2i", 0.3857, 0.4255, 0.0403], ["H", "2i", 0.4678, 0.8366, 0.4804], ["H", "2i", 0.4958, 0.2824, 0.9493], ["H", "2i", 0.4737, 0.6812, 0.3277], ["Zn", "2i", 0.1667, 0.9834, 0.1503], ["C", "2i", 0.0421, 0.2679, 0.5394], ["C", "2i", 0.0448, 0.1507, 0.4155], ["C", "2i", 0.0543, 0.5247, 0.8039], ["C", "2i", 0.066, 0.6491, 0.9267], ["C", "2i", 0.1551, 0.422, 0.5801], ["C", "2i", 0.1619, 0.5508, 0.7126], ["C", "2i", 0.2336, 0.1819, 0.9664], ["C", "2i", 0.2587, 0.3241, 0.3687], ["C", "2i", 0.2632, 0.4486, 0.4896], ["C", "2i", 0.2775, 0.7032, 0.7536], ["C", "2i", 0.2799, 0.8206, 0.8785], ["C", "2i", 0.3659, 0.3154, 0.9503], ["C", "2i", 0.3866, 0.883, 0.2942], ["C", "2i", 0.5022, 0.8126, 0.3789], ["O", "2i", 0.1006, 0.1049, 0.8683], ["O", "2i", 0.2172, 0.8286, 0.2658], ["O", "2i", 0.2677, 0.1582, 0.0798], ["O", "2i", 0.4555, 0.9923, 0.2533]], "relaxed_in": "r²SCAN+rVV10", "starting_structure": "a measured one from the Crystallography Open Database"}, "values": {"refractive_index_at_long_wavelengths": 1.72, "electronic_permittivity": 2.97, "refractive_index_at_589_nm": 1.76, "refractive_index_at_589_nm_by_polarisation": {"at 43° from a": 1.55, "at 48° from a": 1.83, "at 51° from c": 1.89}, "birefringence_at_long_wavelengths": 0.302, "birefringence_at_589_nm": 0.344, "abbe_number": 25, "onset_of_direct_absorption_at_1_per_μm_eV": 3.92, "onset_above_band_gap_eV": 0.16, "onset_of_direct_absorption_at_10_per_μm_eV": 4.75, "direct_absorption_at_589_nm_per_μm": 0, "efficiency_of_an_ideal_solar_cell_0.5_μm_thick_by_direct_absorption_percent": 0.1}, "ground_state": {"method": "r²SCAN+rVV10", "program": "dft", "energy_above_hull_meV_per_atom": 161, "magnetic_order": "none"}, "notes_on_the_results": {"notes": ["Every transition is moved up by 1.27 eV, which makes the least direct gap 3.80 eV, as in HSE06. The band gap in HSE06 is 3.76 eV, and without phonons nothing is absorbed between the two.", "The transition across r²SCAN+rVV10's least direct gap, at a point near k = (0.04, 0.15, −0.17), is weak: its Kane energy 2|p|²/m is 0.01 eV, as a mean over polarisations. The first transition at that point whose mean Kane energy is 1 eV or more lies 1.22 eV higher.", "Some polarisation reaches 1 per μm at 3.82 eV, and at 4.19 eV all of them do, a spread of 0.37 eV. The first polarisation lies at 50° from a and the last at 24° from c, 83° apart.", "Up to 11 eV, the mean ε₂, smoothed, has 6 peaks, of which the lowest in energy and the most prominent are 0.17 at 4.1 eV, 3.8 at 5.2 eV, 2.7 at 7.1 eV and 2.1 at 8.1 eV."]}, "run_times": {"this_property": ["HSE06 single point with band energies (70 atoms, 18 k-points, bands at 8 k-points): 66 s on 32 vCPUs (AMD EPYC).", "r²SCAN+rVV10 single point with independent-particle optics, 2 runs (70 atoms, 30 k-points): 42 s (1 k-point for the optics, 96 empty bands) and 12 min (163 empty bands) on 16 vCPUs (AMD EPYC).", "Together these used 4.0 vCPU-hours."]}}